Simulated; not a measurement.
{"formula": "AgSb2As", "space_group": "P4mm", "property": "plasma frequency and Fermi velocity", "method": {"name": "r²SCAN", "program": "The DFT code and BoltzTraP2 26.3.1", "known_error": "In our tests on 28 metals, its plasma frequencies missed the measured ones by 13% in the median and were mostly too high, most of all in the magnets Fe and FeSn, at 1.7 and 2.6 times the measured."}, "notes": ["BoltzTraP2 interpolated the bands from 486 irreducible k-points. The sums over the Fermi surface are at 300 K, without spin–orbit coupling. The plasma frequency is Drude's, unscreened. All electrons are taken to have one mean free path λ, which isn't calculated. Correlations that make electrons heavier are left out."], "values": {"plasma_frequency_eV": 5.93, "rms_fermi_velocity_1e5_m_per_s": 9.52, "resistivity_times_mean_free_path_1e-16_ohm_m2": 14.2, "lowest_plasma_frequency_eV": 5.4, "highest_plasma_frequency_eV": 6.17, "resistivity_times_mean_free_path_along_best_axis_1e-16_ohm_m2": 13.2, "resistivity_times_mean_free_path_along_worst_axis_1e-16_ohm_m2": 16.9}, "structure": {"cell": {"a": 4.083, "c": 5.833}, "sites": [["Ag", "1a", 0, 0, 0], ["Sb", "1a", 0, 0, 0.4973], ["Sb", "1b", 0.5, 0.5, 0.9777], ["As", "1b", 0.5, 0.5, 0.5232]], "relaxed_in": "r²SCAN", "starting_structure": "a calculated one from the Alexandria database"}, "ground_state": {"method": "r²SCAN", "program": "dft", "energy_above_hull_meV_per_atom": 129, "magnetic_order": "none"}, "notes_on_the_results": {"notes": ["The plasma frequency is 6.17 eV in the ab plane and 5.40 along c, with a root mean square of 5.93. On their own k-mesh, these sums have 0.36 states per eV and atom at the Fermi level.", "The resistivity times λ is 13.2 × 10⁻¹⁶ Ω m² in the ab plane and 16.9 along c, with a harmonic mean of 14.2."]}, "run_times": {"this_property": ["r²SCAN single point with band energies, 5 runs (4 atoms, 490 k-points): from 19 s (bands at 84 k-points) to 28 s (bands at 320 k-points) on 4 vCPUs (AMD EPYC), summing to 1.8 min.", "BoltzTraP2, band interpolation and Boltzmann transport, 3 runs (4 atoms): from 9 s (4 bands, 84 irreducible k-points) to 11 s (3 bands, 486 irreducible k-points) on 4 vCPUs (AMD EPYC), summing to 31 s.", "Together these used 9.3 vCPU-minutes."]}}